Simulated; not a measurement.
{"formula": "CrFe", "space_group": "Cmme", "property": "optical response and colour of a metal", "method": {"name": "r²SCAN", "program": "dft", "known_error": "In our tests on 21 metals, its reflectance near 633 nm missed the measured one by 4 percentage points in the median, but by 19 to 28 in copper, TiN and AuAl₂, and in an earlier test by 38 in VN."}, "notes": ["The spectrum is that of independent particles, without local fields or spin–orbit coupling. The free electrons' damping isn't calculated, but taken as 0.1 eV. The transitions between bands are smeared by 0.1 eV, and their lifetimes, which would smooth peaks and dips, are left out.", "A reflectance is a flat surface's at normal incidence, and the colour is that of its mirror reflection in daylight. They and ε are means over polarisations. The film is free-standing and has that mean ε, and the sunlight is AM1.5G. The sphere is far smaller than the wavelength, and a value for a range is a mean over photon energy. The dip is the lowest clear local minimum from 390 to 750 nm, and its place is only rough.", "These are the figures of the magnetic order that is given, and can change much with that order. The plasma energy and colour can be far off if the moments are false.", "The lowest plasmon is taken as the first energy at which ε₁ rises through zero with an ε₂ under 2, or under 5 if that zero is sharp. The strongest peak of energy loss can lie far higher. Over 8 eV ε₁ often grazes zero, so the plasmon can be many eV wide, and another zero could have counted. Its energy hasn't been tested against measurement.", "The remaining notes are on the crystal's structure and ground state.", "r²SCAN puts the magnetic metals Cr, Fe and Co too low in energy beside many of their compounds, so one that has been made can seem unstable, most of all where that element is among its competing phases.", "r²SCAN can give a metal moments that are too large, or that the real one lacks, and can choose the wrong order."], "caution": "The crystal's structure or ground state is in some doubt; see the notes after the results.", "structure": {"cell": {"a": 2.864, "b": 3.963, "c": 8.035}, "sites": [["Cr", "4g", 0, 0.25, 0.1229], ["Fe", "4g", 0, 0.25, 0.6252]], "relaxed_in": "r²SCAN", "starting_structure": "a calculated one from the Alexandria database"}, "values": {"unscreened_plasma_energy_of_free_electrons_eV": 4.61, "least_unscreened_plasma_energy_over_polarisations_eV": 1.8, "polarisation_of_plasmon_and_onset": "along b", "lowest_plasmon_eV": 10.31, "interband_onset_eV": null, "reflectance_percent": {"450 nm": 60, "550 nm": 62, "633 nm": 62, "650 nm": 62}, "permittivity_at_633_nm": {"ε1": -0.29, "ε2": 33}, "dip_in_reflectance": {"wavelength_nm": 470, "reflectance_percent": 59}, "interband_ε2": {"0.5 eV": 94, "0.75 eV": 80, "1 eV": 58, "1.25 eV": 43, "1.5 eV": 37, "2 eV": 32, "3 eV": 25, "5 eV": 8.1}, "plasmonic_quality_−ε1/ε2_at_633_nm": 0.01, "colour_CIELAB": {"L*": 83, "a*": 0, "b*": 2, "C*": 2}, "sunlight_absorbed_by_an_opaque_piece_percent": 34, "daylight_through_a_10_nm_film_percent": 13, "width_of_hyperbolic_range_eV": 0.0, "absorption_of_a_small_sphere_in_water_um2_per_um3": {"400 to 700 nm": 9.2, "700 to 1350 nm": 3.5}, "mean_interband_ε2_from_800_to_2500_nm": 61}, "ground_state": {"method": "r²SCAN", "program": "dft", "energy_above_hull_meV_per_atom": 192, "magnetic_order": "antiferromagnetic", "kind_of_order_is_decided_in_this_method": false}, "notes_on_the_results": {"notes": ["The free electrons' plasma energy is 4.61 eV (5.4 along a, 5.6 along b and 1.8 along c). The plasmon is given for light polarised along b, where the crystal conducts best. That polarisation's ε₁ first rises through zero at 1.73 eV, but with an ε₂ of 32 that is too damped to count as a plasmon. The lowest zero that is sharp, or has little loss, is the plasmon at 10.31 eV.", "Up to 8 eV, the mean ε₂ of the transitions between bands has a local peak of 4.7 at 7.6 eV. For light polarised along b, the ε₂ of the transitions between bands is already over 1 at 0.3 eV, the lowest energy that is looked at, so no onset is given. A clear window, in which it stays under 1 just above the plasmon, is looked for only where the plasmon lies under 5 eV.", "At 633 nm, by axis, ε is −1.8 + 33i along a, 2.5 + 33i along b and −1.6 + 33i along c.", "The absorption of a small sphere of it in water has no strong, clear peak between 0.5 and 5 eV, but rises to 40 μm² per μm³ by 5 eV. The sphere's plasmon needs ε₁ near −3.5 and a small ε₂.", "From 0.3 eV, the lowest energy that is looked at, to 0.77 eV, ε₁ is negative for one polarisation and positive for another, and that is the widest of several such stretches. But to count as hyperbolic it has to be larger in size than ε₂ in both, and no such range is 0.05 eV wide. Within that stretch it comes nearest at 0.30 eV, where ε is −222 + 229i along a, −260 + 214i along b and 106 + 134i along c.", "The remaining notes are on the crystal's structure and ground state.", "The magnetic order is undecided, since the lowest states are too close to rank with confidence."]}, "run_times": {"this_property": ["r²SCAN single point with independent-particle optics (8 atoms, 2,304 k-points, 1,152-point k-mesh for the optics, 134 bands, k·p interpolation between the k-points, spin-polarised): 3.0 min on 16 vCPUs (AMD EPYC)."]}}